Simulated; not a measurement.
{"formula": "La3Pt2", "space_group": "R-3m", "property": "relaxed structure and formation energy", "method": {"name": "r²SCAN+rVV10", "program": "our DFT code", "known_error": "On layered crystals in our tests, it missed measured formation enthalpies by 0.08 eV per atom and volumes by 1.9% on average. Its competing phases and elements may have used any of our builds. Put on one zero, their energies agreed within 0.13 meV per atom in nine of ten, but about one magnetic run in fifty ended in another state."}, "notes": ["A learned potential took the relaxation's first steps, and DFT finished it. No distortion of lower symmetry was looked for, except any that an order of spins or orbitals brings, so the crystal may be unstable against one.", "The values with spin–orbit coupling rest on a further run, with no atom moved and the spins started along c. All the others leave it out. In our tests on six compounds, our DFT code and VASP differed by 0.01 eV per atom on average in the coupling's effect on the formation energy.", "The hull is built from a list of measured and predicted phases of these elements, in the same method. Most of those were relaxed by a learned potential and then loosely by DFT, which in a few left the potential's cell as it was.", "In our tests the cohesive energies of 22 transition metals missed by 0.4 eV per atom on average, and a compound carries its elements' errors in proportion.", "The states at the Fermi level are averaged over about 0.1 eV.", "A label such as La1 counts that element's sites, in the structure's order.", "The formation energy is relative to double hcp La and fcc Pt."], "caution": "Some of these results are doubtful; see the notes after them.", "values": {"formation_energy_eV_per_atom": -0.932, "energy_above_hull_meV_per_atom": 93, "cohesive_energy_eV_per_atom": 5.92, "band_gap_eV": 0.0, "states_at_fermi_level_per_eV_per_atom": 0.88, "unenhanced_sommerfeld_coefficient_mJ_per_K2_per_mol_of_atoms": 2.07, "density_g_per_cm3": 8.51, "volume_Å3_per_atom": 31.49, "magnetic_order": "ferromagnetic", "kind_of_order_is_decided_in_this_method": false, "net_moment_μB_per_formula_unit": 0.3, "formation_energy_with_spin_orbit_eV_per_atom": -0.898, "band_gap_with_spin_orbit_eV": 0.0, "dimensions_of_bonding": 2, "is_polar": false, "nearest_neighbours_Å": {"La–Pt": 2.89}, "neighbours": {"La1": "6 Pt at 3.02 Å [octahedron]", "La2": "3 Pt at 2.89 Å", "Pt": "6 La (3 at 2.89 and 3 at 3.02 Å) [octahedron]"}, "lowest_mixture_of_other_formulas": [{"formula": "LaPt", "space_group": "Cmcm", "share_of_atoms": 0.5, "formation_energy_eV_per_atom": -1.237, "structure_is_from": "the Materials Project"}, {"formula": "La7Pt3", "space_group": "P6_3mc", "share_of_atoms": 0.5, "formation_energy_eV_per_atom": -0.814, "structure_is_from": "the Materials Project"}], "energy_above_that_mixture_meV_per_atom": 93}, "structure": {"cell": {"a": 4.235, "c": 30.408}, "sites": [["La", "3a", 0, 0, 0], ["La", "6c", 0, 0, 0.2242], ["Pt", "6c", 0, 0, 0.3916]], "relaxed_in": "r²SCAN+rVV10", "before_relaxation": {"source": "a calculated one from the Alexandria database", "space_group": "R-3m", "cell": {"a": 4.276, "c": 30.453}, "sites": [["La", "3a", 0, 0, 0], ["La", "6c", 0, 0, 0.2246], ["Pt", "6c", 0, 0, 0.3922]]}}, "notes_on_the_results": {"notes": ["The strongest bonds, judged by their lengths, form layers, and the shortest contact between those is La–La at 4.27 Å.", "Another structure of this formula, one from the Materials Project in space group R-3, lies 86 meV per atom below the crystal. That structure has a formation energy of −1.019 eV per atom and 27.4 Å³ per atom, and is listed with 15 atoms in its primitive cell. On its own mesh of k-points, that structure's gap is zero in r²SCAN+rVV10. The Materials Project or the COD lists a sample in that space group.", "The magnetic order is undecided, since a rougher run with opposed spins, which are slight within the atomic spheres, ended near or below parallel spins and wasn't followed up. DFT often gives a metal weak moments that the real one lacks, so this one's may not be real.", "Its states at the Fermi level have no value with spin–orbit coupling, since the ground state and the further runs with it and without it don't all have the same net moment, which may or may not be the coupling's doing."]}, "run_times": {"relaxation_and_ground_state": ["The learned potential PET-MAD, first guess at the structure, which DFT may not use (5 atoms): 17 s on 4 vCPUs (AMD EPYC).", "Our DFT code, r²SCAN+rVV10 single point, 7 runs (5 atoms): from 13 s (338 k-points, light settings) to 89 s (338 k-points, spin-polarised, light settings) on 4 vCPUs (Intel Xeon), summing to 4.1 min.", "Our DFT code, r²SCAN+rVV10 single point, 2 runs (spin-polarised): 15 s (10 atoms, 169 k-points, light settings) and 60 s (5 atoms, 722 k-points) on 16 vCPUs (Intel Xeon).", "Our DFT code, r²SCAN+rVV10 relaxation (5 atoms, 338 k-points, spin-polarised, 5 steps): 31 s on 16 vCPUs (Intel Xeon).", "Our DFT code, r²SCAN+rVV10 single point with band energies (5 atoms, 722 k-points, bands at 180 k-points, spin-polarised): 24 s on 16 vCPUs (Intel Xeon).", "Our DFT code, r²SCAN+rVV10 single point with density of states, 2 runs (5 atoms, 121 k-points, 968-point k-mesh for the density of states, spin-polarised): 12 s each on 16 vCPUs (Intel Xeon).", "Our DFT code, r²SCAN+rVV10+SOC single point with density of states (5 atoms, 121 k-points, 968-point k-mesh for the density of states): 54 s on 16 vCPUs (Intel Xeon).", "Together these used 73 vCPU-minutes."]}}